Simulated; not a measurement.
{"title": "A matched pair for the selective deposition of Mo: MoOF₄, with no inhibitor, on oxidised Ru and on SiO₂", "precursor": "MoOF₄ [tetrafluorooxomolybdenum]", "co-reactant": "H₂ [hydrogen]", "series": ["Selective deposition: MoOF₄ [tetrafluorooxomolybdenum], with no inhibitor, on two surfaces. The first is each member in turn, and the second is amorphous SiO₂ with 4.1 OH per nm²", "Selective deposition: each precursor, with no inhibitor, on two surfaces. The first is a disordered RuO₂ layer on Ru(0001), with 3.8 OH per nm² (a model of ruthenium's native oxide), and the second is amorphous SiO₂ with 4.1 OH per nm²"], "method": "Plane-wave PAW DFT, on periodic slabs. Learned potentials quenched any glass and proposed the poses and paths, and r²SCAN+rVV10 refined the lowest, so it gives the structures, bond lengths and charges. The other functionals' energies are single points on those structures, with hybrids only where the slab has a gap. A lower pose or path may exist, and only a few sorts of first reaction were searched.", "known_errors": "Such calculations failed our test of whether they predict a measured selectivity. A kinetic rule, which we fixed beforehand, turned their energies into a call of growth on one surface, on the other, or with no selectivity. It was right for 22 of 50 published cases (44%), where always saying “no selectivity” is right for 25. Of the 25 selective cases it got 6 and had 3 backwards, and it called 9 of the other 25 selective. Where all the functionals agreed it was right for 19 of 38. On 24 further cases it got 11, as does that same guess. This tests the slabs, the energies and that rule together, and says nothing of any one energy's accuracy. The simpler comparisons of rates that are given here weren't tested themselves, and neither they nor the methods' agreement should be read as a forecast of whether or where a film grows. Each surface is one small, ideal patch, which is taken to stay as it is. A rate is that of the most reactive site that was found, however scarce, so a face with few such sites can seem as reactive as one with many. Steps, grain boundaries, dirt, later reactions, the precursor's decomposition in the gas and the growth of nuclei are left out, so a ratio of first steps' rates isn't a film's selectivity. This method's transition states missed our check against measurements: r²SCAN+rVV10 put 18 of 19, mostly of small molecules on silicon and metals, lower against the gas than experiments do, and was off by 0.38 eV on average (76% of their mean size, or 3.7 decades in a rate at 250 °C), and rev-vdW-DF2 by 0.30 eV (59%). A second check judged r²SCAN+rVV10's mean errors by pass marks that we fixed beforehand. Its measurements are mostly of small molecules, and its desorptions mostly of weakly bound ones, near 200 K. The 55 free-energy barriers to desorption from metals were 22% off, mostly too high, which passes, but is no better than guessing one value for all (rev-vdW-DF2 was 30% off, mostly too low, and misses). Without Au and Ag r²SCAN+rVV10's error is 32%, which would miss. The 31 on bare oxides and graphite were 18% off, which passes (rev-vdW-DF2 was 29% off, and misses). The 20 prefactors of desorption were 1.5 decades off, mostly too high, which only just passes, but is no better than guessing one value for all. The 16 free-energy barriers to a first reaction on metals were 26% off, mostly too low, which misses (rev-vdW-DF2 was 26% off, mostly too low, and misses). The 14 free-energy barriers to a layer's decomposition on metals were 51% off, mostly too high, which misses, and is no better than guessing one value for all (rev-vdW-DF2 was 50% off, and misses). The worst was four times too high, in a perfect layer that left its fragments no free site, and 3 more layers gave no value. The 10 chances that a precursor reacts at a collision were 4.2 decades off, too high in 8, which misses, and is no better than guessing one value for all (rev-vdW-DF2 was 4.0 decades off, too high in 8, and misses). About half of those references are our estimates from the dose that saturates a face, whereas the calculation is for its best site. The 12 chances that H₂ or CH₄ reacts at a collision with a metal were 1.6 decades off, too high in 12, which passes (rev-vdW-DF2 was 1.0 decades off, too high in 10, and passes). The 43 full layers' densities were 27% off, which misses. On metals the outcome was right for 42 of 43 molecules that react on heating, and 18 of 27 that leave whole, which misses. Another 5 of its slowest cases hadn't ended. No rate was checked for a precursor of Mo, Ru or Hf, on a native oxide, or for any precursor on a layer. The SiO₂ slab isn't in its lowest form. The values here count from the slab as it was prepared, unless they say otherwise.", "definitions": "Energies are electronic ones, in eV, with no zero-point term. A binding energy, a top and a reaction energy count from the surface and the molecule apart, and are negative where they lie lower. A reaction's top is its highest saddle, or what stands in for one, and its products may lie higher still. Its barrier is that top above the whole molecule's bound state, as it's given. No barrier was searched between that state and the gas or a path's start, so the desorption barrier is taken as the binding's size. A reaction's values are those of the site where its path was followed, and its product may lie lower at another. A table of the fastest reaction's rates takes each method's own fastest at each temperature. A star marks what is bound to the surface, and ·H a molecule or ligand that has taken up a hydrogen.", "rates": {"about": "Rates are by transition-state theory, from each named method's energies on r²SCAN+rVV10's structures, with a value for each temperature. The spread is the range of the methods' logarithms. rev-vdW-DF2 and optB88-vdW are close kin, so their agreement shows little. Gases are ideal, with their translation, rigid rotation, symmetry number and spin. Calculated vibrations are r²SCAN+rVV10's harmonic ones, of the whole molecule and of the surface's light atoms that it engages. A small imaginary one counts as real, and any under 50 cm⁻¹ is raised to that. Estimated vibrations come from a rule of ours, which turns a gas's rigid motions into soft vibrations and is fitted to calculated ones, so their prefactors are only typical ones. On 919 calculated states, most of them outside that fit, it misses the free energy's thermal part by 12% on average (about 13-fold in a rate at 280 °C), and by far more with bulky ligands, so it's shifted to match a like calculated state where there is one. Where H₂ meets a precursor's fragment, the estimate for a top or an added product is instead the median of the like calculated ones, which misses those by 7% on average. Every site is taken to cover 0.2 nm², to match the calculated one, to ignore its neighbours and to trap each molecule that strikes it while it's empty. Desorption follows from that by detailed balance. “At once” marks a constant over kT/h, about 10¹³ s⁻¹, where this theory fails and no spread is given. A reaction's rate is how fast an unreacted site is converted for good, if that were its only reaction. A product can fall back until its by-product leaves, or until a further step uses it up, which is assumed to take a second. Only the time that a site spends unreacted is counted, so a rate can exceed that step's. The rate includes the wait for a molecule, so it can't exceed the collisions, and methods that all reach that limit may still differ on the barrier. Tunnelling, other conformers and a weakly bound molecule's free gliding are left out, so the spread isn't the whole error. These are single steps on an ideal face, and not rates of growth.", "celsius": [250, 400, 550], "pressures_Pa": {"co-reactant": 100}}, "surfaces": {"oxidised Ru": {"is": "a disordered RuO₂ layer on Ru(0001), with 3.8 OH per nm² (a model of ruthenium's native oxide)", "note": "This is one patch of 1.6 nm², whose sites differ from each other and from other patches', and it has many forms of much the same energy. Its thickness and oxygen content were set, and not calculated. In r²SCAN+rVV10 some of its Ru have weak moments, which weren't checked against a measurement.", "its_form_here": "These are the values of another form of the surface, 0.18 eV below the prepared one in r²SCAN+rVV10, to which it relaxed once a molecule was taken off.", "work_function_eV": {"r²SCAN+rVV10": 5.55}}, "SiO₂": {"is": "amorphous SiO₂ with 4.1 OH per nm²", "note": "This is one patch of 1.5 nm² of one glass, whose sites differ from each other and from other patches'. It has strained small rings, and hollows about 5 Å deep.", "slab's_band_edges_from_the_vacuum_eV": {"r²SCAN+rVV10": {"highest_filled": -8.15, "lowest_empty": -1.93}, "HSE06-D3(BJ)": {"highest_filled": -9.09, "lowest_empty": -1.75}}}}, "precursor_on_the_clean_surfaces": {"oxidised Ru": {"cell": "1.57 nm², 132 atoms before the gas, 1×1 k-points and 570 eV", "doubts": ["Some of these results are doubtful; see the notes after them."], "whole_molecule": {"held_by": "1 bond between its Mo and the face's O, 2 bonds between its F and the face's Ru and 1 hydrogen bond between its F and the face's H", "shortest_distances_Å": {"its Mo to the face's O": 1.89, "its F to the face's Ru": 2.07, "its F to the face's H": 1.93}, "its_most_stretched_bond": "Mo–F, by 18%", "bader_charge_of_the_bound_molecule_e": -0.32, "binding_energy_eV": {"r²SCAN+rVV10": -2.18, "rev-vdW-DF2": -1.78, "optB88-vdW": -1.96, "spread": "0.40 eV (18%)"}, "vibrations": "calculated", "desorption": {"log10_prefactor_per_second_at_400_C": 17.5, "log10_rate_constant_per_second": {"r²SCAN+rVV10": [-2.3, 2.1, 4.9], "rev-vdW-DF2": [1.5, 5.1, 7.4], "optB88-vdW": [-0.2, 3.8, 6.2], "spread": [3.8, 3.0, 2.5]}}}, "fastest_reaction_by_r²SCAN+rVV10_at_400_C": {"equation": "O–H* + MoOF₄ → O–MoOF₃* + HF", "sort": "exchange of its F with the face's O–H", "lengths_at_its_top_Å": {"O–H, parting": 1.28, "H–F, forming": 1.09, "Mo–O, forming": 1.86}, "reaction_energy_with_the_by_product_in_the_gas_eV": {"r²SCAN+rVV10": -0.78, "rev-vdW-DF2": -0.51, "optB88-vdW": -0.64, "spread": "0.27 eV (35%)"}, "the_same_with_the_product_settled_to_a_lower_form_which_the_rates_do_not_use_eV": {"r²SCAN+rVV10": -1.04, "rev-vdW-DF2": -0.76, "optB88-vdW": -0.91, "spread": "0.28 eV (27%)"}, "desorption_barrier_of_the_by_product_eV": {"rev-vdW-DF2": 0.37, "optB88-vdW": 0.42}, "vibrations": "calculated", "log10_prefactor_per_second_at_400_C": 13.4}, "other_reactions": [{"equation": "MoOF₄ → MoOF₃* + F*", "r²SCAN+rVV10": {"reaction_energy_eV": -1.24}, "notes_on_the_results": {"doubts": ["At 400 °C its product mostly falls back."]}}], "notes_on_the_results": {"doubts": ["With the bound molecule taken off, the surface relaxed to a form 0.18 eV below the prepared one, and its binding counts from that.", "The single point of the bound molecule has a force of 0.14 eV/Å, where the run that made its structure had 0.02."]}}, "SiO₂": {"cell": "1.45 nm², 101 atoms before the gas, 1×1 k-points and 570 eV", "whole_molecule": {"held_by": "1 bond between its Mo and the face's O and 1 hydrogen bond between its F and the face's H", "shortest_distances_Å": {"its Mo to the face's O": 2.35, "its F to the face's H": 1.87}, "its_most_stretched_bond": "Mo–F, by 3%", "bader_charge_of_the_bound_molecule_e": -0.07, "binding_energy_eV": {"r²SCAN+rVV10": -1.06, "rev-vdW-DF2": -0.86, "optB88-vdW": -0.98, "HSE06-D3(BJ)": -0.99, "ωB97M-V": -1.02, "spread": "0.20 eV (19%)"}, "vibrations": "calculated", "desorption": {"log10_prefactor_per_second_at_400_C": 17.1, "log10_rate_constant_per_second": {"r²SCAN+rVV10": [8.1, 10.2, 11.4], "rev-vdW-DF2": [10.1, 11.7, 12.7], "optB88-vdW": [8.9, 10.7, 11.9], "HSE06-D3(BJ)": [8.8, 10.7, 11.8], "ωB97M-V": [8.5, 10.4, 11.6], "spread": [2.0, 1.5, 1.3]}}}, "fastest_reaction_by_r²SCAN+rVV10_at_400_C": {"equation": "O–H* + MoOF₄ → O–MoOF₃* + HF", "sort": "exchange of its F with the face's O–H", "lengths_at_its_top_Å": {"O–H, parting": 1.03, "H–F, forming": 1.41, "Mo–O, forming": 2.06}, "reaction_energy_with_the_by_product_in_the_gas_eV": {"r²SCAN+rVV10": -0.51, "rev-vdW-DF2": -0.34, "optB88-vdW": -0.46, "HSE06-D3(BJ)": -0.55, "ωB97M-V": -0.55, "spread": "0.21 eV (41%)"}, "desorption_barrier_of_the_by_product_eV": {"r²SCAN+rVV10": 0.29, "rev-vdW-DF2": 0.25, "optB88-vdW": 0.25, "HSE06-D3(BJ)": 0.2, "ωB97M-V": 0.18, "spread": "0.11 eV (38%)"}, "vibrations": "calculated", "log10_prefactor_per_second_at_400_C": 12.5}, "other_reactions": [{"equation": "O–H* + MoOF₄ → O–MoF₄(OH)*", "r²SCAN+rVV10": {"reaction_energy_eV": -0.4}, "notes_on_the_results": {"doubts": ["At 400 °C its product mostly falls back."]}}, {"equation": "MoOF₄ → MoOF₃* + F*, opening one of the face's Si–O bonds", "r²SCAN+rVV10": {"reaction_energy_eV": -1.48}, "notes_on_the_results": {"doubts": ["At 400 °C its product mostly falls back."]}}]}}, "co_reactant_on_the_clean_surface": {"oxidised Ru": {"cell": "1.57 nm², 132 atoms before the gas, 1×1 k-points and 540 eV", "whole_molecule": {"held_by": "no bond or hydrogen bond, going by distances", "shortest_distances_Å": {"its H to the face's Ru": 1.98}, "its_most_stretched_bond": "H–H, by 6%", "bader_charge_of_the_bound_molecule_e": 0.08, "binding_energy_eV": {"r²SCAN+rVV10": -0.27, "rev-vdW-DF2": -0.15, "optB88-vdW": -0.15, "spread": "0.12 eV (44%)"}, "vibrations": "calculated", "desorption": {"log10_rate_constant_per_second": {"r²SCAN+rVV10": ["at once", "at once", "at once"], "rev-vdW-DF2": ["at once", "at once", "at once"], "optB88-vdW": ["at once", "at once", "at once"]}}}, "fastest_reaction_by_r²SCAN+rVV10_at_400_C": {"equation": "OH* + H₂ → H* + H₂O", "sort": "condensation of its H–H with the face's O–H group", "lengths_at_its_top_Å": {"H–H, parting": 0.86, "H–O, forming": 1.56, "Ru–H, forming": 1.87}, "barrier_eV": {"r²SCAN+rVV10": 0.54, "rev-vdW-DF2": 0.55, "optB88-vdW": 0.61, "spread": "0.07 eV (13%)"}, "top_eV": {"r²SCAN+rVV10": 0.27, "rev-vdW-DF2": 0.4, "optB88-vdW": 0.46, "spread": "0.19 eV (70%)"}, "reaction_energy_with_the_by_product_in_the_gas_eV": {"r²SCAN+rVV10": 0.39, "rev-vdW-DF2": 0.43, "optB88-vdW": 0.5, "spread": "0.11 eV (28%)"}, "desorption_barrier_of_the_by_product_eV": {"r²SCAN+rVV10": 1.27, "rev-vdW-DF2": 1.13, "optB88-vdW": 1.16, "spread": "0.14 eV (11%)"}, "vibrations": "calculated", "log10_prefactor_per_second_at_400_C": 12.2}, "log10_rate_of_the_fastest_reaction_per_site_per_second": {"r²SCAN+rVV10": [0.0, 0.7], "rev-vdW-DF2": [-1.3, -0.3, 0.3], "optB88-vdW": [-1.8, -0.7, 0.0]}, "other_reactions": [{"equation": "H₂ → H* + H*", "r²SCAN+rVV10": {"top_eV": -0.2, "reaction_energy_eV": -0.72}, "notes_on_the_results": {"doubts": ["At 400 °C its product mostly falls back."]}}]}}, "co_reactant_on_what_the_precursor_leaves_at_250_C": {"oxidised Ru": {"cell": "1.57 nm², 136 atoms before the gas, 1×1 k-points and 570 eV", "whole_molecule": {"held_by": "no bond or hydrogen bond, going by distances", "shortest_distances_Å": {"its H to the face's Ru": 2.89}, "bader_charge_of_the_bound_molecule_e": 0.01, "binding_energy_eV": {"r²SCAN+rVV10": -0.11, "rev-vdW-DF2": -0.08, "optB88-vdW": -0.12, "spread": "0.04 eV (36%)"}, "vibrations": "calculated", "desorption": {"log10_prefactor_per_second_at_400_C": 12.4, "log10_rate_constant_per_second": {"r²SCAN+rVV10": [12.4, 12.5, 12.4], "rev-vdW-DF2": [12.7, 12.7, 12.6], "optB88-vdW": [12.4, 12.4, 12.4], "spread": [0.3, 0.3, 0.2]}}}, "fastest_reaction_by_r²SCAN+rVV10_at_400_C": {"equation": "MoOF₃* + H₂ → MoHOF₂* + HF", "sort": "transfer of its hydrogen to the fragment's F", "lengths_at_its_top_Å": {"H–H, parting": 1.07, "Mo–H, forming": 1.91}, "barrier_eV": {"r²SCAN+rVV10": 1.56, "rev-vdW-DF2": 1.53, "optB88-vdW": 1.6, "spread": "0.07 eV (4%)"}, "top_eV": {"r²SCAN+rVV10": 1.44, "rev-vdW-DF2": 1.45, "optB88-vdW": 1.48, "spread": "0.04 eV (3%)"}, "reaction_energy_with_the_by_product_in_the_gas_eV": {"r²SCAN+rVV10": 1.16, "rev-vdW-DF2": 1.11}, "desorption_barrier_of_the_by_product_eV": {"r²SCAN+rVV10": 0.37, "rev-vdW-DF2": 0.21, "optB88-vdW": 0.27, "spread": "0.16 eV (43%)"}, "vibrations": "calculated", "log10_prefactor_per_second_at_400_C": 9.9}, "log10_rate_of_the_fastest_reaction_per_site_per_second": {"r²SCAN+rVV10": [-10.7, -7.6, -5.6], "rev-vdW-DF2": [-10.8, -7.7, -5.7], "optB88-vdW": [-11.1, -7.9, -5.8], "spread": [0.4, 0.3, 0.2]}, "other_reactions": [{"equation": "MoOF₃* + H₂ → MoHF₃(OH)*", "r²SCAN+rVV10": {"top_eV": 1.82, "reaction_energy_eV": 0.98}, "notes_on_the_results": {"doubts": ["At 400 °C its product mostly falls back."]}}]}, "SiO₂": {"cell": "1.45 nm², 105 atoms before the gas, 1×1 k-points and 570 eV", "whole_molecule": {"held_by": "no bond or hydrogen bond, going by distances", "shortest_distances_Å": {"its H to the face's Si": 3.41}, "bader_charge_of_the_bound_molecule_e": 0.0, "binding_energy_eV": {"r²SCAN+rVV10": -0.09, "rev-vdW-DF2": -0.11, "optB88-vdW": -0.15, "HSE06-D3(BJ)": -0.12, "ωB97M-V": -0.11, "spread": "0.06 eV"}, "vibrations": "calculated", "desorption": {"log10_prefactor_per_second_at_400_C": 12.0, "log10_rate_constant_per_second": {"r²SCAN+rVV10": [12.2, 12.2, 12.1], "rev-vdW-DF2": [12.1, 12.1, 12.0], "optB88-vdW": [11.6, 11.7, 11.8], "HSE06-D3(BJ)": [11.9, 12.0, 12.0], "ωB97M-V": [12.0, 12.1, 12.0], "spread": [0.6, 0.3]}}}, "fastest_reaction_by_r²SCAN+rVV10_at_400_C": {"equation": "MoOF₃* + H₂ → MoHOF₂* + HF", "sort": "transfer of its hydrogen to the fragment's F", "lengths_at_its_top_Å": {"H–H, parting": 0.94, "H–F, forming": 1.21, "Mo–H, forming": 1.88}, "barrier_eV": {"r²SCAN+rVV10": 1.71, "rev-vdW-DF2": 1.74, "optB88-vdW": 1.83, "HSE06-D3(BJ)": 1.79, "ωB97M-V": 1.84, "spread": "0.13 eV (8%)"}, "top_eV": {"r²SCAN+rVV10": 1.61, "rev-vdW-DF2": 1.63, "optB88-vdW": 1.68, "HSE06-D3(BJ)": 1.67, "ωB97M-V": 1.73, "spread": "0.12 eV (7%)"}, "reaction_energy_with_the_by_product_in_the_gas_eV": {"r²SCAN+rVV10": 1.4, "rev-vdW-DF2": 1.32, "optB88-vdW": 1.38, "HSE06-D3(BJ)": 1.09, "ωB97M-V": 1.11, "spread": "0.31 eV (22%)"}, "desorption_barrier_of_the_by_product_eV": {"r²SCAN+rVV10": 0.21, "rev-vdW-DF2": 0.08, "optB88-vdW": 0.09, "HSE06-D3(BJ)": 0.02, "ωB97M-V": 0.12, "spread": "0.19 eV (90%)"}, "vibrations": "calculated", "log10_prefactor_per_second_at_400_C": 9.5}, "log10_rate_of_the_fastest_reaction_per_site_per_second": {"r²SCAN+rVV10": [-12.6, -9.1, -6.8], "rev-vdW-DF2": [-12.8, -9.2, -6.9], "optB88-vdW": [-13.3, -9.6, -7.2], "HSE06-D3(BJ)": [-13.2, -9.5, -7.2], "ωB97M-V": [-13.8, -9.9, -7.5], "spread": [0.8, 0.7]}, "other_reactions": [{"equation": "MoOF₃* + H₂ → MoHF₃(OH)*", "r²SCAN+rVV10": {"top_eV": 2.19, "reaction_energy_eV": 1.19}, "notes_on_the_results": {"doubts": ["At 400 °C its product mostly falls back."]}}]}}, "comparison": {"about": "These are calculated steps on ideal slabs, and no forecast of whether or where a film grows, even where the methods agree. A rule that we built on such steps called 22 of 50 published cases of selective deposition rightly (44%), where always saying “no selectivity” gets 25. What follows comes from the same states as the rates above. The precursor's uptake is how often an empty site gains it for at least a second. Where the bound molecule stays that long, every collision is assumed to count, less any that a calculated saddle before that state turns back. Otherwise it's the collisions times the chance of its likeliest reaction that leaves its central atom there. It has a range where a product can fall back or carry that atom off, or where the whole molecule, if it ignored its neighbours, would fill most sites but leaves within a second, as the further step that uses that state up takes a second or no time. Where r²SCAN+rVV10 has a by-product leave within that second, its calculated exit is the further step, and gives no range.", "log10_of_the_precursor's_uptake_on_oxidised Ru_over_that_on_SiO₂": {"r²SCAN+rVV10": [0.0], "rev-vdW-DF2": [0.7, 1.5, 1.9], "optB88-vdW": [0.1, 0.8, 1.4]}, "at_400_C": "By r²SCAN+rVV10, on oxidised Ru the precursor is taken up by reacting (O–H* + MoOF₄ → O–MoOF₃* + HF), at about 10^4 s⁻¹. On SiO₂ the precursor is taken up by reacting (O–H* + MoOF₄ → O–MoOF₃* + HF), at about 10^4 s⁻¹. Its calculated uptake is within tenfold on the two by r²SCAN+rVV10 and optB88-vdW, but at least tenfold faster on oxidised Ru by rev-vdW-DF2. It's over 1 s⁻¹ on both by all 3 methods."}, "run_times": {"about": "Measured hours of all the calculations that this pair draws on, most of which other records share. A card is a GPU.", "programs": ["dft", "dft", "PET-MAD-S 1.6.0", "PET-OMat-S 1.0.0", "dft-python", "simple-dftd3 1.7"], "r²SCAN+rVV10": {"core_hours": 1975.41, "card_hours": 1.39}, "rev-vdW-DF2": {"core_hours": 129.07}, "optB88-vdW": {"core_hours": 128.16}, "HSE06-D3(BJ)": {"core_hours": 3.21, "card_hours": 0.07}, "ωB97M-V": {"core_hours": 12.84, "card_hours": 0.14}, "searches, and other runs": {"core_hours": 1093.21, "card_hours": 0.15}}}